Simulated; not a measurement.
{"material": "amorphous SiO₂/largely crystalline HfO₂ with an oxide layer of Ti, at 10.9×10¹⁴ cations/cm²", "family": "thinner and thicker dipole layers between amorphous silica and largely crystalline hafnia", "design": {"dopant": "Ti", "codopant": null, "share": 50, "cations": 12}, "added_cations_1e14_per_cm2": {"Ti": 10.88}, "method": "Learned potentials made this structure. NEP89 quenched the two films, and PET-MAD relaxed them, and then, with every mass set to 25 u, melted the middle of the stack at 5000 K, held it at 3200 K for 4.5 ps, cooled it to 1400 K in 9 ps and then to 100 K, and relaxed it. r²SCAN at 500 eV (PAW, Γ point, dipole correction) then relaxed it for up to 12 steps, towards 0.12 eV/Å. Atoms tagged 0 stayed where the potentials put them, and those tagged 2 moved as one body. The undoped stacks' and crystalline oxides' values were calculated beforehand in the DFT code, with the same PAW files. A threshold shift is the vacuum step of a blank, which is the same stack with a layer of HfO₂, less this stack's. The blank's layer has as many cations as this one. What HSE06 adds to the blank is taken from a blank with eight. No cell was tested for whether bonds still join the silica to the hafnia.", "check_against_measurements": "At this dose the method failed its check. With La, Al and Y, mean shifts from the blank were 0.37 V off, where predicting no shift gives 0.29, though the three came out in the measured order. From the stack with no layer, which wasn't the check's zero, they were 0.20 V off. The measured values were interpolated or scaled from other doses, and the other elements and quantities are unchecked at this one. Measured with Ti alone, in other stacks: about +0.25 V for 1 nm of its oxide (Maeng et al., Applied Physics Letters 96, 082905, 2010).", "limits": "There is no silicon channel, gate metal or fixed charge, and the layer was put at the interface by hand. The potentials have no explicit long-range electrostatics. PET-MAD's energies favour large dipoles more than r²SCAN's do, so it probably exaggerates differences between layers. The slab's free faces can set its gap. The melt's height is fixed by an assumed volume for each oxide, which the added thickness mostly repeats.", "note": "This is one small glass. Its step scatters from glass to glass by 0.6 to 1.2 V, depending on the layer, so only the mean of many is a prediction. A state's shares are as the DFT code divides it among the atoms, and another division would give other shares.", "zero_of_the_shifts": "The blank only adds HfO₂ to HfO₂, which should shift nothing, yet its vacuum step lies 0.41 ± 0.05 V from that of the stack with no layer, for an unknown cause. So the zero of these shifts is unsure by about that much, and those from the blank were mostly more negative than the measured ones. This layer's mean shift is negative from the blank and positive from the stack with no layer, so the calculation doesn't show which way it moves a threshold.", "threshold_shift_of_all_cells_V": {"mean": -0.198, "standard_error": 0.073, "cells": 126, "mean_from_the_stack_with_no_layer": 0.211}, "r2SCAN": {"vacuum_step_hafnia_less_silica_eV": -2.482, "slab_gap_eV": 2.797, "highest_filled_state_shares": {"Si": 0.02, "O": 0.94, "Hf": 0.0, "Ti": 0.04}, "lowest_empty_state_shares": {"Si": 0.0, "O": 0.18, "Hf": 0.01, "Ti": 0.81}, "threshold_shift_V": -0.1, "largest_force_left_eV_per_angstrom": 0.099, "dopants": {"Ti": {"effective_coordination_number": 4.33, "oxygen_bond_angstrom": 1.879, "share_of_its_oxygens_on_Si": 0.35, "share_of_its_oxygens_on_Hf": 0.45}}, "Si_O_Si_bridges": 40, "oxygens_on_one_Si": 16, "O_O_bonds": 0}, "structure_from_the_learned_potentials": {"cell_angstrom": [10.5, 10.5, 30.0], "elements": "Si O O O O O Si O O O O O Si Si O Si O O O Si O O O Si O Si Si Si O O Si Si O Si Si Si O O O Si Si O Si O O Si O O O O O Si O Si O O O O Si O Si O Si O O O O O O O O O O O O O O O Hf Hf O O O O O Hf Hf Hf Hf O O O O O O O Hf O Hf Hf O Hf O Hf Hf O O O O O Hf O O O O O O Hf O O O Hf O O Hf Hf O Hf O O Hf O Hf Hf O Hf O O O O O O Hf Hf O Ti O O Ti O O Ti O O O O O O O Ti O Ti O O O O O Ti Ti Ti O O O O Ti Ti Ti Ti O O", "tags": "110111110011111110000100100001110110001000001000001010101010001011100111111222121221212111212211212222212221112112122112121111122212212211122211111111111111111111111111111111111111", "positions_angstrom": [[9.929, 2.417, 11.521], [0.232, 3.843, 11.657], [5.498, 1.942, 7.693], [4.676, 8.954, 11.654], [7.318, 5.34, 14.407], [3.59, 7.315, 10.092], [2.384, 6.59, 9.326], [9.075, 8.962, 17.542], [8.62, 5.064, 6.593], [3.021, 6.167, 7.899], [2.916, 3.449, 11.574], [7.043, 4.554, 11.609], [5.049, 7.92, 10.487], [6.877, 3.02, 12.031], [10.42, 1.494, 12.763], [5.927, 1.353, 14.278], [6.038, 6.729, 10.909], [2.45, 4.68, 5.69], [6.457, 4.384, 7.922], [3.416, 8.642, 6.154], [3.221, 0.674, 7.333], [8.015, 5.827, 9.318], [1.993, 8.897, 6.95], [6.089, 3.212, 6.871], [8.449, 6.672, 11.967], [8.752, 9.887, 7.215], [2.376, 6.126, 6.384], [6.188, 8.374, 7.705], [5.011, 3.895, 5.867], [4.563, 9.352, 14.804], [1.71, 4.534, 11.505], [3.869, 2.161, 11.294], [9.232, 0.253, 5.916], [7.455, 5.951, 10.881], [9.998, 3.452, 17.81], [0.744, 7.982, 7.477], [3.233, 3.182, 7.686], [9.786, 8.64, 7.388], [1.116, 7.578, 9.012], [7.53, 5.58, 7.709], [8.826, 3.444, 6.494], [0.48, 1.343, 7.533], [0.002, 1.269, 5.974], [3.533, 9.895, 5.124], [1.813, 5.289, 10.078], [3.462, 3.5, 6.086], [7.404, 2.807, 6.023], [4.726, 8.61, 7.087], [8.807, 0.345, 8.534], [3.287, 2.171, 5.18], [9.046, 6.868, 15.515], [3.953, 1.818, 8.235], [9.223, 2.844, 14.669], [2.821, 0.724, 5.727], [10.34, 0.346, 15.112], [9.991, 2.781, 5.567], [3.726, 1.623, 9.773], [9.069, 2.975, 8.036], [2.764, 6.824, 13.392], [6.768, 6.92, 7.287], [9.789, 1.638, 8.594], [0.836, 6.633, 6.546], [10.444, 1.828, 14.359], [7.237, 9.408, 7.041], [5.452, 2.541, 11.427], [10.359, 1.809, 10.082], [8.295, 2.394, 11.522], [3.229, 7.18, 5.473], [1.272, 0.677, 5.213], [9.071, 4.448, 16.906], [5.705, 0.345, 13.029], [5.905, 8.621, 9.276], [1.07, 5.2, 20.79], [8.996, 5.385, 21.14], [9.061, 1.87, 21.252], [10.128, 5.356, 24.827], [2.071, 5.362, 24.866], [7.64, 3.614, 23.058], [2.551, 1.912, 18.724], [0.923, 0.106, 24.447], [1.077, 1.835, 20.379], [10.166, 3.606, 22.87], [2.073, 8.855, 24.866], [6.38, 9.112, 20.835], [4.873, 5.368, 24.808], [10.416, 10.496, 20.676], [3.504, 8.861, 23.332], [10.477, 3.508, 20.784], [2.692, 5.403, 19.51], [3.857, 8.931, 21.177], [4.875, 1.867, 24.81], [1.099, 8.826, 21.033], [10.165, 7.108, 22.87], [4.914, 7.113, 22.85], [1.857, 0.975, 17.043], [0.804, 8.622, 16.201], [8.756, 5.364, 23.354], [5.987, 5.417, 17.866], [8.756, 1.864, 23.354], [0.924, 7.108, 24.449], [7.642, 7.116, 23.059], [6.164, 0.116, 24.442], [4.873, 8.865, 24.806], [2.61, 8.86, 19.499], [0.925, 3.607, 24.449], [2.385, 0.108, 23.048], [4.913, 3.611, 22.853], [6.981, 8.076, 14.143], [6.52, 0.515, 19.172], [3.759, 5.272, 21.234], [6.166, 3.615, 24.441], [2.522, 6.639, 14.981], [9.06, 8.772, 20.815], [7.313, 5.366, 24.871], [6.65, 3.402, 19.351], [2.388, 3.611, 23.051], [10.129, 8.864, 24.826], [7.617, 9.25, 19.074], [4.157, 7.062, 19.471], [2.075, 1.857, 24.866], [3.617, 0.248, 19.253], [6.166, 7.115, 24.438], [6.308, 5.391, 20.908], [3.454, 5.636, 17.489], [5.49, 7.301, 20.913], [7.643, 5.302, 19.372], [9.303, 6.583, 18.847], [3.505, 1.86, 23.334], [7.316, 1.867, 24.876], [7.638, 0.117, 23.06], [5.116, 3.586, 20.804], [7.313, 8.867, 24.872], [3.504, 5.363, 23.334], [5.067, 0.259, 20.744], [2.385, 7.111, 23.047], [8.756, 8.866, 23.352], [6.408, 1.857, 21.242], [6.808, 7.252, 19.246], [3.632, 2.683, 17.025], [4.912, 0.114, 22.853], [10.133, 1.858, 24.822], [10.164, 0.104, 22.867], [10.402, 7.055, 20.615], [10.406, 0.046, 17.235], [4.361, 6.571, 13.156], [6.109, 9.144, 15.512], [4.717, 4.736, 15.189], [1.89, 5.7, 12.62], [5.229, 7.193, 17.786], [2.344, 0.041, 14.485], [0.991, 10.079, 18.912], [5.592, 6.15, 14.442], [3.312, 0.942, 12.174], [9.873, 1.964, 17.246], [9.099, 3.501, 19.247], [6.214, 8.861, 17.483], [9.003, 0.399, 19.202], [5.341, 7.164, 15.924], [3.353, 8.32, 17.559], [7.636, 1.88, 19.864], [4.444, 1.832, 14.733], [4.89, 4.069, 16.832], [6.546, 3.27, 16.377], [2.284, 8.378, 13.174], [3.868, 1.908, 21.249], [6.754, 2.68, 13.667], [0.997, 3.69, 18.486], [0.968, 9.232, 14.433], [2.755, 1.593, 15.455], [8.579, 7.323, 13.721], [3.687, 3.589, 19.314], [6.704, 0.43, 15.388], [0.778, 6.128, 16.986], [1.358, 2.548, 14.771], [9.846, 7.21, 17.023], [2.351, 6.963, 16.706], [4.064, 9.989, 13.001], [7.934, 3.901, 15.42], [1.524, 7.122, 19.234], [9.957, 8.52, 13.623]]}, "structure_after_r2SCAN": {"cell_angstrom": [10.5, 10.5, 30.0], "elements": "Si O O O O O Si O O O O O Si Si O Si O O O Si O O O Si O Si Si Si O O Si Si O Si Si Si O O O Si Si O Si O O Si O O O O O Si O Si O O O O Si O Si O Si O O O O O O O O O O O O O O O Hf Hf O O O O O Hf Hf Hf Hf O O O O O O O Hf O Hf Hf O Hf O Hf Hf O O O O O Hf O O O O O O Hf O O O Hf O O Hf Hf O Hf O O Hf O Hf Hf O Hf O O O O O O Hf Hf O Ti O O Ti O O Ti O O O O O O O Ti O Ti O O O O O Ti Ti Ti O O O O Ti Ti Ti Ti O O", "tags": "110111110011111110000100100001110110001000001000001010101010001011100111111222121221212111212211212222212221112112122112121111122212212211122211111111111111111111111111111111111111", "positions_angstrom": [[10.086, 2.377, 11.495], [0.39, 3.792, 11.688], [5.498, 1.942, 7.693], [4.784, 8.923, 11.648], [7.59, 5.26, 14.344], [3.656, 7.26, 10.114], [2.413, 6.596, 9.329], [9.354, 8.862, 17.447], [8.62, 5.064, 6.593], [3.021, 6.167, 7.899], [3.078, 3.456, 11.537], [7.162, 4.556, 11.614], [5.118, 7.881, 10.477], [7.036, 3.008, 11.999], [10.612, 1.4, 12.681], [6.195, 1.264, 14.211], [6.154, 6.725, 10.89], [2.45, 4.68, 5.69], [6.457, 4.384, 7.922], [3.416, 8.642, 6.154], [3.221, 0.674, 7.333], [8.081, 5.807, 9.285], [1.993, 8.897, 6.95], [6.089, 3.212, 6.871], [8.616, 6.642, 11.885], [8.752, 9.887, 7.215], [2.376, 6.126, 6.384], [6.188, 8.374, 7.705], [5.011, 3.895, 5.867], [4.834, 9.275, 14.756], [1.847, 4.506, 11.484], [4.021, 2.161, 11.279], [9.232, 0.253, 5.916], [7.563, 5.939, 10.844], [10.272, 3.34, 17.701], [0.744, 7.982, 7.477], [3.233, 3.182, 7.686], [9.786, 8.64, 7.388], [1.144, 7.58, 9.017], [7.53, 5.58, 7.709], [8.826, 3.444, 6.494], [0.48, 1.343, 7.533], [0.002, 1.269, 5.974], [3.533, 9.895, 5.124], [1.856, 5.281, 10.075], [3.462, 3.5, 6.086], [7.404, 2.807, 6.023], [4.726, 8.61, 7.087], [8.807, 0.345, 8.534], [3.287, 2.171, 5.18], [9.326, 6.774, 15.421], [3.953, 1.818, 8.235], [9.466, 2.741, 14.6], [2.821, 0.724, 5.727], [10.601, 0.257, 15.033], [9.991, 2.781, 5.567], [3.808, 1.602, 9.781], [9.069, 2.975, 8.036], [2.996, 6.754, 13.328], [6.768, 6.92, 7.287], [9.789, 1.638, 8.594], [0.836, 6.633, 6.546], [10.687, 1.732, 14.273], [7.237, 9.408, 7.041], [5.605, 2.533, 11.409], [10.459, 1.804, 10.04], [8.457, 2.395, 11.508], [3.229, 7.18, 5.473], [1.272, 0.677, 5.213], [9.316, 4.344, 16.826], [5.966, 0.282, 12.947], [5.93, 8.623, 9.274], [1.433, 5.092, 20.672], [9.362, 5.274, 21.043], [9.397, 1.788, 21.149], [10.499, 5.265, 24.723], [2.442, 5.271, 24.762], [8.01, 3.523, 22.954], [2.847, 1.852, 18.626], [1.294, 0.015, 24.343], [1.399, 1.737, 20.277], [10.536, 3.514, 22.765], [2.443, 8.764, 24.762], [6.707, 9.006, 20.736], [5.243, 5.277, 24.704], [10.748, 10.397, 20.576], [3.874, 8.77, 23.227], [10.802, 3.43, 20.67], [3.054, 5.345, 19.421], [4.193, 8.844, 21.074], [5.245, 1.776, 24.705], [1.443, 8.744, 20.948], [10.536, 7.017, 22.766], [5.284, 7.022, 22.745], [2.122, 0.902, 16.971], [1.078, 8.532, 16.118], [9.127, 5.272, 23.25], [6.297, 5.324, 17.764], [9.126, 1.773, 23.25], [1.294, 7.017, 24.344], [8.012, 7.024, 22.954], [6.534, 0.025, 24.337], [5.243, 8.774, 24.701], [2.933, 8.792, 19.393], [1.295, 3.516, 24.344], [2.756, 0.017, 22.944], [5.283, 3.52, 22.749], [7.259, 8.015, 14.069], [6.828, 0.412, 19.072], [4.147, 5.22, 21.131], [6.536, 3.524, 24.337], [2.804, 6.548, 14.921], [9.4, 8.672, 20.719], [7.683, 5.274, 24.767], [6.965, 3.29, 19.24], [2.758, 3.52, 22.947], [10.499, 8.773, 24.722], [7.928, 9.147, 18.985], [4.484, 6.994, 19.365], [2.445, 1.766, 24.762], [3.916, 0.168, 19.154], [6.536, 7.024, 24.334], [6.673, 5.283, 20.798], [3.769, 5.559, 17.401], [5.829, 7.178, 20.8], [7.971, 5.202, 19.243], [9.632, 6.484, 18.766], [3.875, 1.769, 23.23], [7.686, 1.776, 24.772], [8.008, 0.026, 22.955], [5.463, 3.489, 20.697], [7.683, 8.776, 24.768], [3.874, 5.272, 23.23], [5.392, 0.153, 20.632], [2.755, 7.02, 22.942], [9.126, 8.775, 23.248], [6.744, 1.752, 21.146], [7.141, 7.149, 19.138], [3.886, 2.616, 16.931], [5.282, 0.023, 22.748], [10.503, 1.766, 24.718], [10.534, 0.013, 22.763], [10.74, 6.956, 20.507], [10.68, -0.051, 17.153], [4.586, 6.494, 13.078], [6.398, 9.075, 15.426], [4.98, 4.63, 15.085], [2.06, 5.653, 12.612], [5.536, 7.095, 17.67], [2.614, -0.054, 14.434], [1.276, 9.948, 18.807], [5.843, 6.039, 14.334], [3.512, 0.961, 12.208], [10.106, 1.853, 17.151], [9.409, 3.413, 19.152], [6.503, 8.758, 17.39], [9.308, 0.295, 19.12], [5.63, 7.061, 15.814], [3.646, 8.233, 17.462], [7.961, 1.774, 19.768], [4.706, 1.697, 14.686], [5.17, 3.981, 16.741], [6.797, 3.158, 16.305], [2.497, 8.298, 13.131], [4.212, 1.819, 21.144], [6.965, 2.634, 13.634], [1.283, 3.551, 18.351], [1.223, 9.14, 14.353], [3.002, 1.516, 15.384], [8.838, 7.263, 13.625], [4.014, 3.516, 19.226], [7.009, 0.349, 15.299], [1.063, 6.032, 16.906], [1.604, 2.452, 14.676], [10.137, 7.126, 16.915], [2.634, 6.88, 16.632], [4.282, 9.994, 13.0], [8.179, 3.808, 15.334], [1.853, 7.035, 19.143], [10.206, 8.456, 13.536]]}, "run_times": ["melt and quench of 2 cells with the learned potential PET-MAD, 64 runs (180 atoms): 2,387 to 5,662 s each on 4 vCPUs (AMD EPYC, Intel Xeon).", "r²SCAN relaxation, 128 runs (180 atoms): 97 to 650 s each on 16 vCPUs (AMD EPYC, Intel Xeon).", "HSE06 single point, 4 runs (180 atoms): 464 to 600 s each on 16 vCPUs (AMD EPYC)."]}